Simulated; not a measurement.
{"formula": "K2CaZnBi2", "space_group": "Ibam", "property": "relaxed structure and formation energy", "method": {"name": "r²SCAN+rVV10", "program": "our DFT code"}, "notes": ["A learned potential took the relaxation's first steps, and DFT finished it. No distortion of lower symmetry was looked for, except any that an order of spins or orbitals brings, so the crystal may be unstable against one.", "The values with spin–orbit coupling rest on a further run, with no atom moved. All the others leave it out. In our tests on six compounds, our DFT code and VASP differed by 0.01 eV per atom on average in the coupling's effect on the formation energy.", "The hull is built from a list of measured and predicted phases of these elements, in the same method. Most of those were relaxed by a learned potential and then loosely by DFT, which in a few left the potential's cell as it was.", "Without spin–orbit coupling, which lowers free atoms of Tl, Pb, Bi and Po, the cohesive energy is too high.", "The formation energy is relative to bcc K, fcc Ca, hcp Zn and rhombohedral Bi.", "Our list of phases has no other structure of this formula, so none was compared.", "Its two gaps alone don't show whether spin–orbit coupling has inverted the bands.", "Without spin–orbit coupling, the gap in r²SCAN+rVV10 of a compound of Pb, Bi or Po can be far wider than the real one, as it is in PbTe and Bi₂Te₃.", "With spin–orbit coupling a gap in r²SCAN+rVV10 is usually too narrow, unless the bands are inverted, so it needn't be nearer the real one than the gap without."], "structure": {"cell": {"a": 7.079, "b": 16.234, "c": 7.259}, "sites": [["K", "8j", 0.2369, 0.3249, 0], ["Ca", "4a", 0, 0, 0.25], ["Zn", "4b", 0.5, 0, 0.25], ["Bi", "8j", 0.221, 0.6007, 0]], "relaxed_in": "r²SCAN+rVV10", "before_relaxation": {"source": "a calculated one from the Alexandria database", "space_group": "Ibam", "cell": {"a": 7.151, "b": 16.617, "c": 7.394}, "sites": [["K", "8j", 0.2367, 0.3248, 0], ["Ca", "4a", 0, 0, 0.25], ["Zn", "4b", 0.5, 0, 0.25], ["Bi", "8j", 0.2225, 0.6004, 0]]}}, "values": {"formation_energy_eV_per_atom": -0.588, "energy_above_hull_meV_per_atom": 29, "cohesive_energy_eV_per_atom": 2.39, "band_gap_eV": 0.94, "gap_is_direct": false, "least_direct_gap_eV": 0.99, "density_g_per_cm3": 4.79, "volume_Å3_per_atom": 34.76, "magnetic_order": "none", "formation_energy_with_spin_orbit_eV_per_atom": -0.572, "band_gap_with_spin_orbit_eV": 0.58, "least_direct_gap_with_spin_orbit_eV": 0.58, "dimensions_of_bonding": 3, "is_polar": false, "nearest_neighbours_Å": {"Zn–Bi": 2.9, "Ca–Bi": 3.14, "K–Bi": 3.46}, "neighbours": {"K": "5 Bi at 3.46 to 4.02 Å, 2 Zn at 3.77 Å, 2 Ca at 3.85 Å and 4 K (2 at 4.29 and 2 at 4.37 Å) [1 more Bi at 4.48 Å]", "Ca": "4 Bi at 3.14 Å, 2 Zn at 3.54 Å, 2 Ca at 3.63 Å and 4 K at 3.85 Å", "Zn": "4 Bi at 2.90 Å, 2 Ca at 3.54 Å, 2 Zn at 3.63 Å and 4 K at 3.77 Å", "Bi": "2 Zn at 2.90 Å, 2 Ca at 3.14 Å and 5 K at 3.46 to 4.02 Å [1 more K at 4.48 Å]"}, "lowest_mixture_of_other_formulas": [{"formula": "KCaBi", "space_group": "Pnma", "share_of_atoms": 0.5, "formation_energy_eV_per_atom": -0.874, "structure_is_from": "our own calculations"}, {"formula": "KZnBi", "space_group": "P6_3/mmc", "share_of_atoms": 0.5, "formation_energy_eV_per_atom": -0.362, "structure_is_by_analogy": true}], "energy_above_that_mixture_meV_per_atom": 29}, "notes_on_the_results": {"notes": ["No moments survive from a start with parallel spins.", "The band gap is indirect, from a point near k = (0.4, 0, 0) to Γ. The least direct gap lies at Γ. Here k is in the reciprocal axes of the conventional cell."], "on_the_method": {"known_error": "On compounds with a large volume per atom in our tests, it missed measured formation enthalpies by 0.06 eV per atom and volumes by 1.7% on average. Its competing phases and elements may have used any of our builds. Put on one zero, their energies agreed within 0.13 meV per atom in nine of ten, but about one magnetic run in fifty ended in another state."}}, "run_times": {"relaxation_and_ground_state": ["The learned potential PET-MAD, first guess at the structure, which DFT may not use (12 atoms): 10 s on 4 vCPUs (AMD EPYC).", "Our DFT code, r²SCAN+rVV10 single point, 3 runs (12 atoms): from 12 s (32 k-points) to 37 s (32 k-points, spin-polarised) on 4 vCPUs (Intel Xeon), summing to 75 s.", "Our DFT code, r²SCAN+rVV10 single point (12 atoms, 128 k-points): 22 s on 16 vCPUs (Intel Xeon).", "Our DFT code, r²SCAN+rVV10 relaxation (12 atoms, 48 k-points, 6 steps): 6 s on 16 vCPUs (AMD EPYC).", "Our DFT code, r²SCAN+rVV10 single point with band energies, 2 runs (12 atoms, 72 k-points): 11 s (bands at 20 k-points) and 15 s (bands at 60 k-points) on 16 vCPUs (Intel Xeon).", "Our DFT code, r²SCAN+rVV10+SOC single point with band energies, 2 runs (12 atoms, 32 k-points): 16 s (bands at 9 k-points) and 27 s (with a search for the band edges over many further k-points) on 16 vCPUs (Intel Xeon).", "Together these used 32 vCPU-minutes."]}}